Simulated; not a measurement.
{"series": "On the (110) face of a rutile difluoride, SnCl₄ hands one Cl to a metal atom, and leaves with one of the surface's halogen atoms", "what_changes": "the compound", "about": "These values are gathered from the members' own records, and the series may have further members that aren't given here. A pair of members is compared in the methods that have both. The methods disagree on it if two put it in opposite orders, each by more than any stated margin, and it's otherwise too close to tell if one is within that margin. Signs are counted likewise. A percentage is null where the mean size is within the margin. Agreement between methods doesn't show that they're right.", "quantities": [{"quantity": "the barrier from the lowest earlier minimum on the surface to the saddle, in eV", "methods_and_checks": ["A model of a step in thermal atomic layer etching. Materials and reagents are varied systematically, so this pair needn't be a known or workable etch. A star marks what is bound to the surface. Each gas is the one written molecule, though some would condense or form dimers, as those of Al and Ga do strongly. Plane-wave PAW DFT on slabs in the DFT code, with no zero-point terms. A learned potential proposed the structures, r²SCAN+rVV10 converged them, and any other method is a single point on those. This sort missed our check against the temperatures at which chlorosilanes begin to exchange Cl for F on fluoride powders, which tests only an order. Over 14 cases, the path's highest point over the free reagent in r²SCAN+rVV10 put 16 of 22 like pairs (73%) in the measured order, where the mark was 75% and chance gives 50%. No other reagent or sort of surface was tested. Si(CH₃)₄, which doesn't react, lay above SiCl₄ on 5 of the 5 fluorides that have both values, where the mark was 5 of 6. No single step's measured barrier was found. RPBE has no dispersion term, so can put a state that dispersion binds, as it does a large adsorbed molecule, far too high. The methods' agreement is therefore also counted without it. A search with twice the effort and another seed led DFT to a highest saddle or a product over 0.1 eV lower in 8 of 28 repeated cases (by up to 1.19 eV), and to another sort of outcome in 3. On bare oxides alone, it found a lower one in 4 of 7. "], "members": [{"member": "MgF₂", "note": "F* + SnCl₄ → Cl* + SnFCl₃. Sn goes to a bridging F that isn't bonded to that Mg atom. The Sn–F bond is already made at the path's start, and its forming may have a barrier. In r²SCAN+rVV10 this path's own products lie 2.2 eV above the saddle. Its own record lists a doubt. Its saddle is very loose, or another motion's.", "r²SCAN+rVV10": 0.69, "HSE06-D3(BJ)": 0.65, "rev-vdW-DF2": 0.67, "RPBE": 0.68, "ωB97M-V": 0.65}, {"member": "ZnF₂", "note": "F* + SnCl₄ → Cl* + SnFCl₃. Sn goes to a bridging F that isn't bonded to that Zn atom. The Sn–F bond is already made at the path's start, and its forming may have a barrier. In r²SCAN+rVV10 this path's own products lie 1.9 eV above the saddle. Its own record lists a doubt.", "r²SCAN+rVV10": 0.2, "HSE06-D3(BJ)": 0.17, "rev-vdW-DF2": 0.15, "RPBE": 0.11, "ωB97M-V": 0.17}], "agreement": {"margin": 0.03, "all methods but RPBE": {"on_each_member's_sign": {"agree": 2, "disagree": 0}, "on_each_pair's_order": {"agree": 1, "disagree": 0}}, "all methods": {"on_each_member's_sign": {"agree": 2, "disagree": 0}, "on_each_pair's_order": {"agree": 1, "disagree": 0}}, "HSE06-D3(BJ) against r²SCAN+rVV10": {"on_each_member's_sign": {"agree": 2, "disagree": 0}, "on_each_pair's_order": {"agree": 1, "disagree": 0}, "mean_difference": -0.035, "mean_absolute_difference_as_percent_of_the_mean_size": 7.9, "mean_absolute_difference_in_changes_between_members_as_percent_of_their_mean_size": 2.0}, "rev-vdW-DF2 against r²SCAN+rVV10": {"on_each_member's_sign": {"agree": 2, "disagree": 0}, "on_each_pair's_order": {"agree": 1, "disagree": 0}, "mean_difference": -0.035, "mean_absolute_difference_as_percent_of_the_mean_size": 7.9, "mean_absolute_difference_in_changes_between_members_as_percent_of_their_mean_size": 6.1}, "ωB97M-V against r²SCAN+rVV10": {"on_each_member's_sign": {"agree": 2, "disagree": 0}, "on_each_pair's_order": {"agree": 1, "disagree": 0}, "mean_difference": -0.035, "mean_absolute_difference_as_percent_of_the_mean_size": 7.9, "mean_absolute_difference_in_changes_between_members_as_percent_of_their_mean_size": 2.0}, "RPBE against r²SCAN+rVV10": {"on_each_member's_sign": {"agree": 2, "disagree": 0}, "on_each_pair's_order": {"agree": 1, "disagree": 0}, "mean_difference": -0.05, "mean_absolute_difference_as_percent_of_the_mean_size": 11.2, "mean_absolute_difference_in_changes_between_members_as_percent_of_their_mean_size": 16.3}}}, {"quantity": "the saddle's energy from the gas, in eV", "methods_and_checks": ["A model of a step in thermal atomic layer etching. Materials and reagents are varied systematically, so this pair needn't be a known or workable etch. A star marks what is bound to the surface. Each gas is the one written molecule, though some would condense or form dimers, as those of Al and Ga do strongly. Plane-wave PAW DFT on slabs in the DFT code, with no zero-point terms. A learned potential proposed the structures, r²SCAN+rVV10 converged them, and any other method is a single point on those. This sort missed our check against the temperatures at which chlorosilanes begin to exchange Cl for F on fluoride powders, which tests only an order. Over 14 cases, the path's highest point over the free reagent in r²SCAN+rVV10 put 16 of 22 like pairs (73%) in the measured order, where the mark was 75% and chance gives 50%. No other reagent or sort of surface was tested. Si(CH₃)₄, which doesn't react, lay above SiCl₄ on 5 of the 5 fluorides that have both values, where the mark was 5 of 6. No single step's measured barrier was found. RPBE has no dispersion term, so can put a state that dispersion binds, as it does a large adsorbed molecule, far too high. The methods' agreement is therefore also counted without it. A search with twice the effort and another seed led DFT to a highest saddle or a product over 0.1 eV lower in 8 of 28 repeated cases (by up to 1.19 eV), and to another sort of outcome in 3. On bare oxides alone, it found a lower one in 4 of 7. "], "members": [{"member": "MgF₂", "note": "F* + SnCl₄ → Cl* + SnFCl₃. Sn goes to a bridging F that isn't bonded to that Mg atom. The Sn–F bond is already made at the path's start, and its forming may have a barrier. In r²SCAN+rVV10 this path's own products lie 2.2 eV above the saddle. Its own record lists a doubt. Its saddle is very loose, or another motion's.", "r²SCAN+rVV10": -0.71, "HSE06-D3(BJ)": -0.64, "rev-vdW-DF2": -0.29, "RPBE": 0.97, "ωB97M-V": -0.64}, {"member": "ZnF₂", "note": "F* + SnCl₄ → Cl* + SnFCl₃. Sn goes to a bridging F that isn't bonded to that Zn atom. The Sn–F bond is already made at the path's start, and its forming may have a barrier. In r²SCAN+rVV10 this path's own products lie 1.9 eV above the saddle. Its own record lists a doubt.", "r²SCAN+rVV10": -1.28, "HSE06-D3(BJ)": -1.03, "rev-vdW-DF2": -0.82, "RPBE": 0.54, "ωB97M-V": -1.16}], "agreement": {"margin": 0.03, "all methods but RPBE": {"on_each_member's_sign": {"agree": 2, "disagree": 0}, "on_each_pair's_order": {"agree": 1, "disagree": 0}}, "all methods": {"on_each_member's_sign": {"agree": 0, "disagree": 2}, "on_each_pair's_order": {"agree": 1, "disagree": 0}}, "HSE06-D3(BJ) against r²SCAN+rVV10": {"on_each_member's_sign": {"agree": 2, "disagree": 0}, "on_each_pair's_order": {"agree": 1, "disagree": 0}, "mean_difference": 0.16, "mean_absolute_difference_as_percent_of_the_mean_size": 16.1, "mean_absolute_difference_in_changes_between_members_as_percent_of_their_mean_size": 31.6}, "rev-vdW-DF2 against r²SCAN+rVV10": {"on_each_member's_sign": {"agree": 2, "disagree": 0}, "on_each_pair's_order": {"agree": 1, "disagree": 0}, "mean_difference": 0.44, "mean_absolute_difference_as_percent_of_the_mean_size": 44.2, "mean_absolute_difference_in_changes_between_members_as_percent_of_their_mean_size": 7.0}, "ωB97M-V against r²SCAN+rVV10": {"on_each_member's_sign": {"agree": 2, "disagree": 0}, "on_each_pair's_order": {"agree": 1, "disagree": 0}, "mean_difference": 0.095, "mean_absolute_difference_as_percent_of_the_mean_size": 9.5, "mean_absolute_difference_in_changes_between_members_as_percent_of_their_mean_size": 8.8}, "RPBE against r²SCAN+rVV10": {"on_each_member's_sign": {"agree": 0, "disagree": 2}, "on_each_pair's_order": {"agree": 1, "disagree": 0}, "mean_difference": 1.75, "mean_absolute_difference_as_percent_of_the_mean_size": 175.9, "mean_absolute_difference_in_changes_between_members_as_percent_of_their_mean_size": 24.6}}}, {"quantity": "the adsorption energy, in eV", "methods_and_checks": ["A model of a step in thermal atomic layer etching. Materials and reagents are varied systematically, so this pair needn't be a known or workable etch. A star marks what is bound to the surface. Each gas is the one written molecule, though some would condense or form dimers, as those of Al and Ga do strongly. Plane-wave PAW DFT on slabs in the DFT code, with no zero-point terms. A learned potential proposed the structures, r²SCAN+rVV10 converged them, and any other method is a single point on those. This sort missed our check against the temperatures at which chlorosilanes begin to exchange Cl for F on fluoride powders, which tests only an order. Over 14 cases, the path's highest point over the free reagent in r²SCAN+rVV10 put 16 of 22 like pairs (73%) in the measured order, where the mark was 75% and chance gives 50%. No other reagent or sort of surface was tested. Si(CH₃)₄, which doesn't react, lay above SiCl₄ on 5 of the 5 fluorides that have both values, where the mark was 5 of 6. No single step's measured barrier was found. RPBE has no dispersion term, so can put a state that dispersion binds, as it does a large adsorbed molecule, far too high. The methods' agreement is therefore also counted without it. A search with twice the effort and another seed led DFT to a highest saddle or a product over 0.1 eV lower in 8 of 28 repeated cases (by up to 1.19 eV), and to another sort of outcome in 3. On bare oxides alone, it found a lower one in 4 of 7. "], "members": [{"member": "MgF₂", "note": "F* + SnCl₄ → Cl* + SnFCl₃. The gas is bound as an adduct, by its Sn to the surface's F. Its own record lists a doubt.", "r²SCAN+rVV10": -1.4, "HSE06-D3(BJ)": -1.29, "rev-vdW-DF2": -0.96, "RPBE": 0.29, "ωB97M-V": -1.29}, {"member": "ZnF₂", "note": "F* + SnCl₄ → Cl* + SnFCl₃. The gas is bound as an adduct, by its Sn to the surface's F. Its own record lists a doubt.", "r²SCAN+rVV10": -1.48, "HSE06-D3(BJ)": -1.21, "rev-vdW-DF2": -0.97, "RPBE": 0.43, "ωB97M-V": -1.33}], "agreement": {"margin": 0.03, "all methods but RPBE": {"on_each_member's_sign": {"agree": 2, "disagree": 0}, "on_each_pair's_order": {"agree": 0, "disagree": 1}}, "all methods": {"on_each_member's_sign": {"agree": 0, "disagree": 2}, "on_each_pair's_order": {"agree": 0, "disagree": 1}}, "HSE06-D3(BJ) against r²SCAN+rVV10": {"on_each_member's_sign": {"agree": 2, "disagree": 0}, "on_each_pair's_order": {"agree": 0, "disagree": 1}, "mean_difference": 0.19, "mean_absolute_difference_as_percent_of_the_mean_size": 13.2, "mean_absolute_difference_in_changes_between_members_as_percent_of_their_mean_size": 200.0}, "rev-vdW-DF2 against r²SCAN+rVV10": {"on_each_member's_sign": {"agree": 2, "disagree": 0}, "on_each_pair's_order": {"agree": 0, "disagree": 0, "too_close_to_tell": 1}, "mean_difference": 0.475, "mean_absolute_difference_as_percent_of_the_mean_size": 33.0, "mean_absolute_difference_in_changes_between_members_as_percent_of_their_mean_size": 87.5}, "ωB97M-V against r²SCAN+rVV10": {"on_each_member's_sign": {"agree": 2, "disagree": 0}, "on_each_pair's_order": {"agree": 1, "disagree": 0}, "mean_difference": 0.13, "mean_absolute_difference_as_percent_of_the_mean_size": 9.0, "mean_absolute_difference_in_changes_between_members_as_percent_of_their_mean_size": 50.0}, "RPBE against r²SCAN+rVV10": {"on_each_member's_sign": {"agree": 0, "disagree": 2}, "on_each_pair's_order": {"agree": 0, "disagree": 1}, "mean_difference": 1.8, "mean_absolute_difference_as_percent_of_the_mean_size": 125.0, "mean_absolute_difference_in_changes_between_members_as_percent_of_their_mean_size": 275.0}}}, {"quantity": "the reaction energy, in eV", "methods_and_checks": ["A model of a step in thermal atomic layer etching. Materials and reagents are varied systematically, so this pair needn't be a known or workable etch. A star marks what is bound to the surface. Each gas is the one written molecule, though some would condense or form dimers, as those of Al and Ga do strongly. Plane-wave PAW DFT on slabs in the DFT code, with no zero-point terms. A learned potential proposed the structures, r²SCAN+rVV10 converged them, and any other method is a single point on those. This sort missed our check against the temperatures at which chlorosilanes begin to exchange Cl for F on fluoride powders, which tests only an order. Over 14 cases, the path's highest point over the free reagent in r²SCAN+rVV10 put 16 of 22 like pairs (73%) in the measured order, where the mark was 75% and chance gives 50%. No other reagent or sort of surface was tested. Si(CH₃)₄, which doesn't react, lay above SiCl₄ on 5 of the 5 fluorides that have both values, where the mark was 5 of 6. No single step's measured barrier was found. RPBE has no dispersion term, so can put a state that dispersion binds, as it does a large adsorbed molecule, far too high. The methods' agreement is therefore also counted without it. A search with twice the effort and another seed led DFT to a highest saddle or a product over 0.1 eV lower in 8 of 28 repeated cases (by up to 1.19 eV), and to another sort of outcome in 3. On bare oxides alone, it found a lower one in 4 of 7. "], "members": [{"member": "MgF₂", "note": "F* + SnCl₄ → Cl* + SnFCl₃. The surface after is in the lowest form that was found with the ligand on that atom, and not the path's own. Its own record lists a doubt. ", "r²SCAN+rVV10": 1.18, "rev-vdW-DF2": 1.24, "RPBE": 1.41, "HSE06-D3(BJ)": 1.15, "ωB97M-V": 1.17}, {"member": "ZnF₂", "note": "F* + SnCl₄ → Cl* + SnFCl₃. The surface after is in the lowest form that was found with the ligand on that atom, and not the path's own. Its own record lists a doubt.", "r²SCAN+rVV10": 0.07, "rev-vdW-DF2": 0.04, "RPBE": 0.22, "HSE06-D3(BJ)": 0.13, "ωB97M-V": 0.07}], "agreement": {"margin": 0.03, "all methods but RPBE": {"on_each_member's_sign": {"agree": 2, "disagree": 0}, "on_each_pair's_order": {"agree": 1, "disagree": 0}}, "all methods": {"on_each_member's_sign": {"agree": 2, "disagree": 0}, "on_each_pair's_order": {"agree": 1, "disagree": 0}}, "rev-vdW-DF2 against r²SCAN+rVV10": {"on_each_member's_sign": {"agree": 2, "disagree": 0}, "on_each_pair's_order": {"agree": 1, "disagree": 0}, "mean_difference": 0.015, "mean_absolute_difference_as_percent_of_the_mean_size": 7.2, "mean_absolute_difference_in_changes_between_members_as_percent_of_their_mean_size": 8.1}, "HSE06-D3(BJ) against r²SCAN+rVV10": {"on_each_member's_sign": {"agree": 2, "disagree": 0}, "on_each_pair's_order": {"agree": 1, "disagree": 0}, "mean_difference": 0.015, "mean_absolute_difference_as_percent_of_the_mean_size": 7.2, "mean_absolute_difference_in_changes_between_members_as_percent_of_their_mean_size": 8.1}, "ωB97M-V against r²SCAN+rVV10": {"on_each_member's_sign": {"agree": 2, "disagree": 0}, "on_each_pair's_order": {"agree": 1, "disagree": 0}, "mean_difference": -0.005, "mean_absolute_difference_as_percent_of_the_mean_size": 0.8, "mean_absolute_difference_in_changes_between_members_as_percent_of_their_mean_size": 0.9}, "RPBE against r²SCAN+rVV10": {"on_each_member's_sign": {"agree": 2, "disagree": 0}, "on_each_pair's_order": {"agree": 1, "disagree": 0}, "mean_difference": 0.19, "mean_absolute_difference_as_percent_of_the_mean_size": 30.4, "mean_absolute_difference_in_changes_between_members_as_percent_of_their_mean_size": 7.2}}}]}